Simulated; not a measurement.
{"formula": "AgBr", "space_group": "Fm-3m", "property": "a first look at the phonon spectrum and its stability", "method": {"name": "harmonic phonons in a learned potential, starting from the crystal as relaxed in r²SCAN", "program": "the learned potential PET-MAD", "settings": {"potential": "PET-MAD"}, "run_in": "PET-MAD", "by_quantity": ["standard entropy: PET-MAD, harmonic, on a structure that the potential relaxed and DFT didn't, at 298 K", "heat capacity: PET-MAD, harmonic, at constant volume, on a structure that the potential relaxed and DFT didn't, at 298 K", "highest phonon at Γ without LO–TO splitting: PET-MAD, harmonic, on a structure that the potential relaxed and DFT didn't"], "in_general": "The potential, and not DFT, relaxes the crystal. Force constants come from moving each atom in a supercell. A potential has no electric fields or spins, so the LO–TO splitting is missing. In PET-MAD, 14 of 217 non-magnetic crystals known at room temperature have imaginary modes, and nine in ten of the stable ones' entropies lie within 8% of measured ones (CRC Handbook; Robie and Hemingway, 1995). The potential gives the forces, and no DFT is run. Our own scripts relax the crystal, and find the force constants and frequencies at the calculated wavevectors. phonopy interpolates, and the scripts sum over its modes."}, "notes": ["Harmonic phonons in the learned potential PET-MAD, which learned r²SCAN, from moving each atom in a supercell at least 20 Å across. The potential itself relaxed the crystal, to 24.28 Å³ per atom, and every value here is for that structure, which DFT didn't relax. The potential has no electric fields, so a polar insulator's LO–TO splitting is missing, and the top of its spectrum may be too low.", "Dispersion: every mode's frequency in cm⁻¹ along three lines from Γ, in the reciprocal axes of the conventional cell, up to the wave that doubles the primitive cell. A point with * is interpolated."], "structure": {"cell": {"a": 5.785}, "sites": [["Ag", "4a", 0, 0, 0], ["Br", "4b", 0.5, 0.5, 0.5]], "relaxed_in": "r²SCAN", "starting_structure": "a measured one from the Crystallography Open Database"}, "values": {"has_no_imaginary_phonon_by_a_learned_potential": true, "lowest_optical_phonon_at_Γ_(negative_if_imaginary)_by_a_learned_potential_in_cm⁻¹": 79, "highest_phonon_at_Γ_without_the_LO_shift_by_a_learned_potential_in_cm⁻¹": 79, "lowest_phonon_among_the_waves_that_double_the_cell_(negative_if_imaginary)_by_a_learned_potential_in_cm⁻¹": 17, "most_imaginary_phonon_(negative_or_0_if_there_is_none)_by_a_learned_potential_in_cm⁻¹": 0, "top_of_the_phonon_spectrum_by_a_learned_potential_in_cm⁻¹": 127, "mean_phonon_frequency_by_a_learned_potential_in_cm⁻¹": 69, "ratio_of_the_lowest_phonon_gap's_upper_edge_to_its_lower_(1_if_there_is_no_gap)_by_a_learned_potential": 1, "zero-point_energy_by_a_learned_potential_in_meV_per_atom": 12.9, "vibrational_entropy_at_298_K_by_a_learned_potential_in_J/(K·mol_of_atoms)": 56.0, "harmonic_heat_capacity_at_298_K_by_a_learned_potential_in_J/(K·mol_of_atoms)": 24.7}, "notes_on_the_results": {"notes": ["Stability: no mode is imaginary at the wavevectors that were calculated, and the interpolation finds none between them, though it can miss a weak instability to a uniform strain.", "At Γ the optical modes are at 79 (×3) cm⁻¹. The whole spectrum's top is 127 cm⁻¹.", "On the zone's boundary, where a wave doubles the cell, the lowest mode at each point is 17 cm⁻¹ at X and 52 cm⁻¹ at L. The softest has 74% of its kinetic energy on Ag and 26% on Br, and moves the atoms mostly across the wavevector. Ag moves furthest.", "The spectrum has no gap wider than 6 cm⁻¹.", "The mean frequency is 69 cm⁻¹. By element it is 55 for Ag and 84 for Br. At 298 K the root-mean-square displacement along one axis is 0.226 Å for Ag and 0.185 Å for Br.", "The zero-point energy is 12.9 meV per atom, and the vibrational free energy, with it, is −95 meV per atom at 298 K, −301 at 600 K and −633 at 1000 K. At 298 K the entropy is 56.0 and the heat capacity at constant volume 24.7 J/(K·mol of atoms), which is 99% of 3R. These leave out anharmonicity, thermal expansion and any part of the electrons or spins.", "Along (ζ, 0, 0), ζ = 0: 0 (×3), 79 (×3); ζ = 1/4*: 15 (×2), 43, 84 (×2), 101; ζ = 1/2: 17 (×2), 69, 91 (×2), 109; ζ = 3/4*: 16 (×2), 49, 99 (×2), 119; ζ = 1: 17 (×2), 22, 102 (×2), 125.", "Along (ζ, ζ, 0), ζ = 0: as above; ζ = 1/4: 16, 29, 53, 68, 86, 120; ζ = 1/2: 22, 46, 58, 75, 103, 116; ζ = 3/4: 22, 31, 53, 88, 109, 119; ζ = 1: 17 (×2), 22, 102 (×2), 125.", "Along (ζ, ζ, ζ), ζ = 0: as above; ζ = 1/8*: 17 (×2), 34, 78 (×2), 106; ζ = 1/4*: 32 (×2), 60, 72 (×2), 127; ζ = 3/8*: 43 (×2), 63 (×2), 79, 125; ζ = 1/2: 52 (×2), 55 (×2), 85, 126."]}, "run_times": {"this_calculation": ["The learned potential PET-MAD, relaxation, and finite-displacement phonons in a supercell (256 atoms, 12 displacements): 21 s on 4 vCPUs (AMD EPYC).", "phonopy, phonon spectrum and thermal properties from given force constants (2 atoms): 2 s on 4 vCPUs (AMD EPYC).", "phonopy, phonon dispersion from given force constants (2 atoms): 2 s on 4 vCPUs (AMD EPYC).", "Together these used 1.7 vCPU-minutes."]}}